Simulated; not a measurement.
{"formula": "MnPtGa", "space_group": "P6_3/mmc", "property": "formation and cohesive energy", "units": {"formation energy": "eV per atom", "cohesive energy": "eV per atom"}, "notes": ["The measured volume is a single paper's, mostly at room temperature, and other papers' can differ from it by 1 or 2%.", "These energies are for 0 K, without zero-point motion, and without spin–orbit coupling unless their method names it.", "The starting structure is a measured one from the Crystallography Open Database, with 6 atoms in the primitive cell.", "Each ground state has the lowest of a few collinear magnetic orders, which needn't be the real crystal's.", "A method without structure_from relaxed the crystal itself. Its time sums all of its runs on this crystal, with any search of magnetic orders. A method with structure_from starts from that ground state, whose runs its time leaves out, and so does one with relaxed_again_from, which then relaxes the crystal by its own method. Runs on elements and free atoms, which many crystals share, are mostly left out too. Machines differ, so like runs' times can differ severalfold. K-points are counted before symmetry."], "calculated": {"learned potentials": [{"method": "MACE-MPA-0 (a learned potential that was trained on PBE), at its own relaxed structure and not DFT's", "program": "UPET 0.3.1; MACE 0.3.16; ASE 3.30", "values": {"formation energy": -0.46}, "vCPU_hours": 0.52, "longest_run": "The learned potentials MACE-MPA-0, PET-MAD, PET-OMat and PET-OMATPES, relaxation in each (48 atoms): 76 s on 4 vCPUs (AMD EPYC)", "time_is_shared_with": ["PET-OMATPES", "PET-OMat"]}, {"method": "PET-OMat (a learned potential that was trained on PBE), at its own relaxed structure and not DFT's", "program": "UPET 0.3.1; MACE 0.3.16; ASE 3.30", "values": {"formation energy": -0.43}, "vCPU_hours": 0.52, "longest_run": "The learned potentials MACE-MPA-0, PET-MAD, PET-OMat and PET-OMATPES, relaxation in each (48 atoms): 76 s on 4 vCPUs (AMD EPYC)", "time_is_shared_with": ["PET-OMATPES", "MACE-MPA-0"]}, {"method": "PET-OMATPES (a learned potential that was trained on r²SCAN), at its own relaxed structure and not DFT's", "program": "UPET 0.3.1; MACE 0.3.16; ASE 3.30", "notes": ["In our tests against r²SCAN, PET-OMATPES's formation energies were typically 0.05 eV too low for each Mn (with a scatter of 0.07)."], "values": {"formation energy": -0.712}, "vCPU_hours": 0.52, "longest_run": "The learned potentials MACE-MPA-0, PET-MAD, PET-OMat and PET-OMATPES, relaxation in each (48 atoms): 76 s on 4 vCPUs (AMD EPYC)", "time_is_shared_with": ["PET-OMat", "MACE-MPA-0"]}], "the local density approximation": [{"method": "LDA", "program": "our DFT code", "notes": ["Its PAW files were made for PBE, and in tests two programs' LDA formation energies typically differed by 0.01 eV per atom, and by 0.02 in oxides."], "values": {"formation energy": -0.305}, "volume_above_measured_percent": -9.2, "magnetic_order": "ferromagnetic", "vCPU_hours": 0.32, "longest_run": "Our DFT code, LDA single point (12 atoms, 720 k-points, spin-polarised): 32 s on 4 vCPUs (AMD EPYC)"}], "GGAs": [{"method": "AM05", "program": "VASP 6.6.1", "values": {"formation energy": -0.416}, "volume_above_measured_percent": -5.4, "magnetic_order": "antiferromagnetic", "notes_on_the_results": {"notes": ["Its formation energy is from fcc Mn (space group Fm-3m, not its usual form), fcc Pt (space group Fm-3m) and α-Ga (space group Cmce)."]}}, {"method": "BLYP", "program": "our DFT code", "values": {"formation energy": -0.386}, "volume_above_measured_percent": 6.3, "magnetic_order": "antiferromagnetic", "vCPU_hours": 0.46, "longest_run": "Our DFT code, BLYP single point (12 atoms, 605 k-points, spin-polarised): 29 s on 4 vCPUs (AMD EPYC)"}, {"method": "PBE", "program": "VASP 6.6.1", "values": {"formation energy": -0.433}, "volume_above_measured_percent": 0.1, "magnetic_order": "antiferromagnetic"}, {"method": "PBE", "program": "our DFT code", "values": {"formation energy": -0.434}, "volume_above_measured_percent": -0.1, "magnetic_order": "antiferromagnetic", "vCPU_hours": 0.64, "longest_run": "Our DFT code, PBE single point (6 atoms, 1,440 k-points, spin-polarised): 63 s on 4 vCPUs (Intel Xeon)"}, {"method": "PBEsol", "program": "our DFT code", "values": {"formation energy": -0.389}, "volume_above_measured_percent": -5.1, "magnetic_order": "antiferromagnetic", "vCPU_hours": 0.66, "longest_run": "Our DFT code, PBEsol single point (12 atoms, 720 k-points, spin-polarised): 38 s on 4 vCPUs (AMD EPYC)"}, {"method": "PBEsol", "program": "VASP 6.6.1", "values": {"formation energy": -0.388}, "volume_above_measured_percent": -4.9, "magnetic_order": "antiferromagnetic"}, {"method": "revPBE", "program": "our DFT code", "values": {"formation energy": -0.476}, "volume_above_measured_percent": 2.6, "magnetic_order": "antiferromagnetic", "vCPU_hours": 0.62, "longest_run": "Our DFT code, revPBE single point (12 atoms, 224 k-points, spin-polarised, light settings): 52 s on 4 vCPUs (Intel Xeon)"}, {"method": "RPBE", "program": "our DFT code", "values": {"formation energy": -0.491}, "volume_above_measured_percent": 3.5, "magnetic_order": "antiferromagnetic", "vCPU_hours": 0.46, "longest_run": "Our DFT code, RPBE single point (12 atoms, 605 k-points, spin-polarised): 29 s on 4 vCPUs (AMD EPYC)"}], "GGAs with dispersion forces": [{"method": "BEEF-vdW", "program": "VASP 6.6.1", "values": {"formation energy": -0.479}, "volume_above_measured_percent": 3.1, "magnetic_order": "antiferromagnetic, undecided", "notes_on_the_results": {"notes": ["Its formation energy is from α-Mn (space group I-43m, taken as ferrimagnetic, unlike the real metal), fcc Pt (space group Fm-3m, ferromagnetic in BEEF-vdW, unlike the real metal) and α-Ga (space group Cmce)."]}}, {"method": "optB86b-vdW", "program": "VASP 6.6.1", "values": {"formation energy": -0.426}, "volume_above_measured_percent": -2.2, "magnetic_order": "antiferromagnetic"}, {"method": "optB88-vdW", "program": "VASP 6.6.1", "values": {"formation energy": -0.415}, "volume_above_measured_percent": -0.1, "magnetic_order": "antiferromagnetic"}, {"method": "PBE+D3", "program": "our DFT code", "values": {"formation energy": -0.44}, "volume_above_measured_percent": -3.8, "magnetic_order": "antiferromagnetic", "vCPU_hours": 0.53, "longest_run": "Our DFT code, PBE+D3 single point (12 atoms, 256 k-points, spin-polarised, light settings): 73 s on 4 vCPUs (Intel Xeon)"}, {"method": "rev-vdW-DF2", "program": "VASP 6.6.1", "values": {"formation energy": -0.411}, "volume_above_measured_percent": -1.9, "magnetic_order": "antiferromagnetic"}, {"method": "revPBE+D3", "program": "our DFT code", "values": {"formation energy": -0.46}, "volume_above_measured_percent": -4.9, "magnetic_order": "antiferromagnetic", "vCPU_hours": 0.58, "longest_run": "Our DFT code, revPBE+D3 single point (12 atoms, 720 k-points, spin-polarised): 34 s on 4 vCPUs (AMD EPYC)"}, {"method": "rVV10", "program": "VASP 6.6.1", "values": {"formation energy": -0.351}, "volume_above_measured_percent": 2.2, "magnetic_order": "antiferromagnetic"}, {"method": "vdW-DF-cx", "program": "VASP 6.6.1", "values": {"formation energy": -0.428}, "volume_above_measured_percent": -3.7, "magnetic_order": "antiferromagnetic", "notes_on_the_results": {"notes": ["Its formation energy is from antiferromagnetic fcc Mn (space group Fm-3m, not its usual form), fcc Pt (space group Fm-3m) and α-Ga (space group Cmce)."]}}, {"method": "vdW-DF2", "program": "VASP 6.6.1", "values": {"formation energy": -0.325}, "volume_above_measured_percent": 10.5, "magnetic_order": "antiferromagnetic"}, {"method": "vdW-DF3-opt2", "program": "VASP 6.6.1", "values": {"formation energy": -0.404}, "volume_above_measured_percent": -2.5, "magnetic_order": "antiferromagnetic", "notes_on_the_results": {"notes": ["Its formation energy is from antiferromagnetic fcc Mn (space group Fm-3m, not its usual form), fcc Pt (space group Fm-3m) and α-Ga (space group Cmce)."]}}, {"method": "BEEF-vdW, with its ensemble's spread", "program": "VASP 6.6.1", "relaxed_again_from": "r²SCAN", "magnetic_order_of_its_ground_state": "ferromagnetic", "uncertainty_of_the_calculation": {"formation energy": 0.17}, "values": {"formation energy": -0.478}}], "meta-GGAs": [{"method": "LAK", "program": "VASP 6.6.1", "values": {"formation energy": -0.667}, "volume_above_measured_percent": 4.8, "magnetic_order": "ferromagnetic, undecided", "notes_on_the_results": {"notes": ["Its formation energy is from antiferromagnetic δ-Mn (space group Im-3m, not its usual form), fcc Pt (space group Fm-3m, ferromagnetic in LAK, unlike the real metal) and α-Ga (space group Cmce)."]}}, {"method": "MS2", "program": "VASP 6.6.1", "notes": ["In our tests on magnetic metals, MS2's runs in VASP on one structure settled in states up to 0.17 eV per atom apart."], "values": {"formation energy": -0.559}, "volume_above_measured_percent": -2.8, "magnetic_order": "antiferromagnetic", "notes_on_the_results": {"notes": ["Its formation energy is from antiferromagnetic distorted δ-Mn (space group I4/mmm, not its usual form), fcc Pt (space group Fm-3m) and α-Ga (space group Cmce)."]}}, {"method": "revTPSS", "program": "VASP 6.6.1", "notes": ["In our tests this functional took one or more elements, which it isn't run on, to energies that seem too low by over 0.1 eV per atom. A compound could do the same."], "values": {"formation energy": -0.498}, "volume_above_measured_percent": -4.1, "magnetic_order": "antiferromagnetic"}, {"method": "r²SCAN", "program": "our DFT code", "values": {"formation energy": -0.656, "cohesive energy": 4.57}, "volume_above_measured_percent": -0.1, "magnetic_order": "ferromagnetic", "vCPU_hours": 1.3, "longest_run": "Our DFT code, r²SCAN single point (24 atoms, 324 k-points, spin-polarised): 1.9 min on 16 vCPUs (Intel Xeon)"}, {"method": "r²SCAN", "program": "VASP 6.6.1", "values": {"formation energy": -0.656, "cohesive energy": 4.56}, "volume_above_measured_percent": 0.2, "magnetic_order": "ferromagnetic"}, {"method": "r²SCAN", "program": "ABINIT 10.8.3", "values": {"formation energy": -0.661}, "volume_above_measured_percent": 0.2, "magnetic_order": "ferromagnetic"}, {"method": "r²SCAN+D3", "program": "our DFT code", "values": {"formation energy": -0.66}, "volume_above_measured_percent": -1.6, "magnetic_order": "ferromagnetic", "vCPU_hours": 0.66, "longest_run": "Our DFT code, r²SCAN+D3 single point (12 atoms, 256 k-points, spin-polarised, light settings): 31 s on 16 vCPUs (Intel Xeon)", "notes_on_the_results": {"notes": ["Its formation energy is from antiferromagnetic δ-Mn (space group Im-3m, not its usual form), fcc Pt (space group Fm-3m) and α-Ga (space group Cmce)."]}}, {"method": "r²SCAN+D4", "program": "our DFT code", "values": {"formation energy": -0.662}, "volume_above_measured_percent": -1.1, "magnetic_order": "ferromagnetic", "vCPU_hours": 0.79, "longest_run": "Our DFT code, r²SCAN+D4 relaxation (24 atoms, 324 k-points, spin-polarised, 5 steps): 37 s on 16 vCPUs (AMD EPYC)", "notes_on_the_results": {"notes": ["Its formation energy is from antiferromagnetic δ-Mn (space group Im-3m, not its usual form), fcc Pt (space group Fm-3m) and α-Ga (space group Cmce)."]}}, {"method": "r²SCAN+rVV10", "program": "our DFT code", "values": {"formation energy": -0.655, "cohesive energy": 4.86}, "volume_above_measured_percent": -1.3, "magnetic_order": "ferromagnetic", "vCPU_hours": 0.6, "longest_run": "Our DFT code, r²SCAN+rVV10 relaxation (6 atoms, 1,296 k-points, spin-polarised, 5 steps): 21 s on 16 vCPUs (Intel Xeon)", "notes_on_the_results": {"notes": ["Its formation energy is from antiferromagnetic δ-Mn (space group Im-3m, lower in r²SCAN+rVV10 than its usual form), fcc Pt (space group Fm-3m) and α-Ga (space group Cmce)."]}}, {"method": "SCAN", "program": "VASP 6.6.1", "values": {"formation energy": -0.689}, "volume_above_measured_percent": -2.0, "magnetic_order": "antiferromagnetic", "notes_on_the_results": {"notes": ["Its formation energy is from antiferromagnetic δ-Mn (space group Im-3m, not its usual form), fcc Pt (space group Fm-3m, ferromagnetic in SCAN, unlike the real metal) and α-Ga (space group Cmce)."]}}, {"method": "r²SCAN+rVV10, corrected for spin–orbit coupling", "program": "our DFT code", "structure_from": "r²SCAN+rVV10", "spin_orbit_shift_from": {"formation energy": "r²SCAN+rVV10+SOC in our DFT code", "cohesive energy": "r²SCAN+rVV10+SOC in our DFT code"}, "values": {"formation energy": -0.636}, "vCPU_hours": 0.16, "longest_run": "Our DFT code, r²SCAN+rVV10+SOC single point with density of states (6 atoms, 294 k-points, 2,352-point k-mesh for the density of states): 37 s on 16 vCPUs (AMD EPYC)", "notes_on_the_results": {"notes": ["Its formation energy is from antiferromagnetic δ-Mn (space group Im-3m, lower in r²SCAN+rVV10 than its usual form), fcc Pt (space group Fm-3m) and α-Ga (space group Cmce)."]}}, {"method": "r²SCAN, corrected for spin–orbit coupling", "program": "our DFT code", "structure_from": "r²SCAN", "spin_orbit_shift_from": {"formation energy": "r²SCAN+SOC in our DFT code", "cohesive energy": "r²SCAN+SOC in our DFT code"}, "values": {"formation energy": -0.638}, "vCPU_hours": 0.18, "longest_run": "Our DFT code, r²SCAN+SOC single point with density of states (6 atoms, 294 k-points, 2,352-point k-mesh for the density of states): 40 s on 16 vCPUs (AMD EPYC)"}], "hybrid functionals": [{"method": "B3LYP", "program": "our DFT code", "values": {"formation energy": -0.702}, "volume_above_measured_percent": 7.2, "magnetic_order": "ferromagnetic, undecided", "vCPU_hours": 10, "longest_run": "Our DFT code, B3LYP relaxation (24 atoms, 12 k-points, spin-polarised, 6 steps): 18 min on 16 vCPUs (AMD EPYC)", "notes_on_the_results": {"notes": ["Its formation energy is from antiferromagnetic δ-Mn (space group Im-3m, not its usual form), fcc Pt (space group Fm-3m, ferromagnetic in the lowest state that our search found in B3LYP, unlike the real metal) and α-Ga (space group Cmce)."]}}, {"method": "HSE06", "program": "our DFT code", "values": {"formation energy": -0.747}, "volume_above_measured_percent": 2.8, "magnetic_order": "ferromagnetic, undecided", "vCPU_hours": 7.0, "longest_run": "Our DFT code, HSE06 relaxation (24 atoms, 12 k-points, spin-polarised, 5 steps): 13 min on 16 vCPUs (AMD EPYC)", "notes_on_the_results": {"notes": ["Its formation energy is from antiferromagnetic δ-Mn (space group Im-3m, not its usual form), fcc Pt (space group Fm-3m, ferromagnetic in the lowest state that our search found in HSE06, unlike the real metal; the moments lower it by about 40 meV per atom) and α-Ga (space group Cmce)."]}}, {"method": "HSEsol", "program": "our DFT code", "values": {"formation energy": -0.762}, "volume_above_measured_percent": -0.2, "magnetic_order": "ferromagnetic, undecided", "vCPU_hours": 5.9, "longest_run": "Our DFT code, HSEsol relaxation (24 atoms, 12 k-points, spin-polarised, 4 steps): 8.6 min on 16 vCPUs (AMD EPYC)", "notes_on_the_results": {"notes": ["Its formation energy is from antiferromagnetic δ-Mn (space group Im-3m, not its usual form), fcc Pt (space group Fm-3m, ferromagnetic in the lowest state that our search found in HSEsol, unlike the real metal) and α-Ga (space group Cmce)."]}}, {"method": "PBE0", "program": "our DFT code", "values": {"formation energy": -0.766}, "volume_above_measured_percent": 2.8, "magnetic_order": "ferromagnetic, undecided", "vCPU_hours": 9.8, "longest_run": "Our DFT code, PBE0 relaxation (24 atoms, 12 k-points, spin-polarised, 5 steps): 12 min on 16 vCPUs (AMD EPYC)", "notes_on_the_results": {"notes": ["Its formation energy is from antiferromagnetic δ-Mn (space group Im-3m, not its usual form), fcc Pt (space group Fm-3m, ferromagnetic in the lowest state that our search found in PBE0, unlike the real metal) and α-Ga (space group Cmce)."]}}, {"method": "r²SCANh", "program": "our DFT code", "values": {"formation energy": -0.736}, "volume_above_measured_percent": 1.3, "magnetic_order": "ferromagnetic, undecided", "vCPU_hours": 7.5, "longest_run": "Our DFT code, r²SCANh relaxation (24 atoms, 12 k-points, spin-polarised, 4 steps): 8.7 min on 16 vCPUs (AMD EPYC)", "notes_on_the_results": {"notes": ["Its formation energy is from antiferromagnetic δ-Mn (space group Im-3m, not its usual form), fcc Pt (space group Fm-3m, ferromagnetic in the lowest state that our search found in r²SCANh, unlike the real metal) and α-Ga (space group Cmce)."]}}, {"method": "HSE06, corrected for spin–orbit coupling", "program": "our DFT code", "structure_from": "HSE06", "spin_orbit_shift_from": {"formation energy": "r²SCAN+SOC in our DFT code"}, "values": {"formation energy": -0.728}, "vCPU_hours": 0.11, "longest_run": "Our DFT code, r²SCAN+SOC single point with density of states (6 atoms, 245 k-points, 1,960-point k-mesh for the density of states): 25 s on 16 vCPUs (AMD EPYC)", "notes_on_the_results": {"notes": ["Its formation energy is from antiferromagnetic δ-Mn (space group Im-3m, not its usual form), fcc Pt (space group Fm-3m, ferromagnetic in the lowest state that our search found in HSE06, unlike the real metal; the moments lower it by about 40 meV per atom) and α-Ga (space group Cmce)."]}}], "the RPA": [{"method": "RPA", "program": "VASP 6.6.1", "structure_from": "r²SCAN", "magnetic_order_of_its_ground_state": "ferromagnetic", "qualified_as": {"formation energy": "from α-Mn"}, "uncertainty_of_the_calculation": {"formation energy": 0.04, "cohesive energy": 0.11}, "notes": ["In our two tests on magnetic alloys the RPA was no surer than r²SCAN.", "The RPA's orbitals, r²SCAN's and not PBEsol's, were chosen here partly because they matched measured energies and volumes slightly better, in tests that may have included this crystal."], "values": {"formation energy": -0.64, "cohesive energy": 4.22}}]}, "without_a_value": [{"methods": ["PBE+U in our DFT code"], "why": "Our set-up doesn't run it: PBE+U's Hubbard U and elements' energies were fitted to oxides, and don't hold in an alloy."}, {"methods": ["r²SCAN-L in VASP"], "why": "Our set-up doesn't run it."}, {"methods": ["AFQMC on cohesion, on r²SCAN in our DFT code"], "why": "Our set-up doesn't run it: As it's set up here, AFQMC walks closed shells at one k-point, so it takes only an insulator without moments, and this crystal isn't one."}, {"methods": ["diffusion Monte Carlo on cohesion, on r²SCAN in our DFT code"], "why": "Our set-up doesn't run it: As it's set up here, diffusion Monte Carlo takes only an insulator without moments, and this crystal isn't one."}], "notes_on_the_results": {"notes_on_several_methods": [{"methods": ["BLYP", "PBE", "PBEsol", "revPBE", "RPBE"], "note": "Its formation energy is from α-Mn (space group I-43m, taken as ferrimagnetic, unlike the real metal), fcc Pt (space group Fm-3m) and α-Ga (space group Cmce)."}, {"methods": ["optB86b-vdW", "optB88-vdW", "PBE+D3", "rev-vdW-DF2", "revPBE+D3", "rVV10", "vdW-DF2", "revTPSS"], "note": "Its formation energy is from antiferromagnetic γ-Mn (space group I4/mmm, not its usual form), fcc Pt (space group Fm-3m) and α-Ga (space group Cmce)."}, {"methods": ["r²SCAN", "r²SCAN, corrected for spin–orbit coupling"], "note": "Its formation energy is from antiferromagnetic δ-Mn (space group Im-3m, lower in r²SCAN than its usual form), fcc Pt (space group Fm-3m) and α-Ga (space group Cmce)."}]}}